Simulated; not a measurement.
{"formula": "La5InS8", "space_group": "I-4", "property": "effective masses", "method": {"name": "r²SCAN without spin–orbit coupling or phonons, as the bare bands' conductivity masses, averaged over each edge's carriers at 300 K", "program": "The DFT code and BoltzTraP2 26.3.1", "known_error": "In our tests against HSE06 with spin–orbit coupling, r²SCAN's mean masses were 8% off for the electrons of 12 semiconductors and 13% off for the holes of nine, which were mostly too light."}, "notes": ["A carrier's mass is the harmonic mean over directions.", "The distance to the next band is the least at one k-point, among the states within 0.1 eV of the edge.", "Coordinates of k are in the reciprocal axes of the conventional cell."], "values": {"electron_mass_mₑ": 1.0, "electron_masses_by_direction_mₑ": {"in the ab plane": 0.98, "along c": 1.2}, "electron_density_of_states_mass_mₑ": 0.94, "effective_density_of_conduction_states_at_300_K_per_cm3": 2.3e+19, "conduction_bottom_at": "Γ", "distance_to_the_next_conduction_band_eV": 0.24, "hole_mass_mₑ": 0.9, "hole_masses_by_direction_mₑ": {"in the ab plane": 0.75, "along c": 1.5}, "hole_density_of_states_mass_mₑ": 1.4, "effective_density_of_valence_states_at_300_K_per_cm3": 4.1e+19, "valence_top_at": "zone-boundary point k = (0.5, 0.5, 0)", "distance_to_the_next_valence_band_eV": 1.46}, "structure": {"cell": {"a": 8.864, "c": 8.732}, "sites": [["La", "2a", 0, 0, 0], ["La", "8g", 0.1342, 0.248, 0.6198], ["In", "2c", 0, 0.5, 0.25], ["S", "8g", 0.0745, 0.3166, 0.9371], ["S", "8g", 0.0768, 0.1645, 0.3015]], "relaxed_in": "r²SCAN", "starting_structure": "a calculated one from the Alexandria database"}, "ground_state": {"method": "r²SCAN", "program": "dft", "energy_above_hull_meV_per_atom": 38, "magnetic_order": "none"}, "notes_on_the_results": {"notes": ["The remaining notes are on the crystal's structure and ground state.", "At its size, the gap in r²SCAN is typically 20 to 40% too narrow, by our tests, and can be under half the real one."]}, "run_times": {"this_property": ["r²SCAN single point with band energies (14 atoms, 3×3×3 k-mesh, bands at 32 k-points): 24 s on 4 vCPUs (AMD EPYC).", "r²SCAN single point with band energies, 4 runs (14 atoms, 3×3×3 k-mesh): from 31 s (bands at 197 k-points) to 46 s (bands at 320 k-points) on 16 vCPUs (AMD EPYC), summing to 2.5 min.", "BoltzTraP2, band interpolation and Boltzmann transport (14 atoms, 5 bands, 448 irreducible k-points): 4 s on 4 vCPUs (AMD EPYC).", "Together these used 42 vCPU-minutes."]}}